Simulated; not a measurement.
{"formula": "Ti5PtZn4", "space_group": "P4/mmm", "property": "magnetic moments under pressure", "method": {"name": "r²SCAN, from cells of slightly less and more volume with the shape and atoms relaxed, at 0 K", "program": "dft", "known_error": "In our tests of r²SCAN on three strongly magnetic metals, the net moment's fall with pressure was within 12% of the measured one in two of them, but three times too small in YFe₂, and in 29 crystals whose d ln m/d ln V was 1 or more, another meta-GGA found no magnetic order in half, and typically differed by a factor of two in the rest."}, "notes": ["The values leave out spin–orbit coupling.", "The remaining notes are on the crystal's structure and ground state.", "r²SCAN can give a metal moments that are too large, or that the real one lacks, and can choose the wrong order."], "caution": "Some of these results are doubtful; see the notes after them.", "structure": {"cell": {"a": 3.197, "c": 15.066}, "sites": [["Ti", "1a", 0, 0, 0], ["Ti", "2g", 0, 0, 0.2004], ["Ti", "2g", 0, 0, 0.3993], ["Pt", "1d", 0.5, 0.5, 0.5], ["Zn", "2h", 0.5, 0.5, 0.1], ["Zn", "2h", 0.5, 0.5, 0.2985]], "relaxed_in": "r²SCAN", "starting_structure": "a calculated one from the Alexandria database"}, "values": {"log_moment_slope_with_log_volume": null, "hydrostatic_bulk_modulus_GPa": null}, "ground_state": {"method": "r²SCAN", "program": "dft", "energy_above_hull_meV_per_atom": 88, "magnetic_order": "antiferromagnetic"}, "notes_on_the_results": {"notes": ["Under pressure the cell's shape doesn't follow smoothly, so the numbers that follow may be far off, and don't count as results. With 2% less and more volume (steps of 0.02 in ln V), and the shape and atoms relaxed, in the same magnetic order, the pressure changes by +3.01 and −1.86 GPa, which is a bulk modulus of 122 GPa. Each 1% of volume changes a by 0.43% and c by 0.14%. The integral of the spin density's size, which is 0.25 μB per atom, changes by −13.46% when squeezed and by +45.28% when stretched. Those make no single slope, as where the spin state changes. The squeezed side alone gives a d ln m/d ln V of 6.73 and the stretched side 22.64, and neither counts as a result.", "The remaining notes are on the crystal's structure and ground state.", "In its magnetic order, a distortion strains the crystal by up to 2.0%, which is averaged out in the structure that is given."]}, "run_times": {"this_property": ["r²SCAN relaxation in a fixed cell, 8 runs (20 atoms, 312 k-points, spin-polarised): from 72 s to 4.5 min (both of those: 3 steps) on 16 vCPUs, summing to 19 min."]}}